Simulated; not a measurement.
{"formula": "SrCaCu(PO4)2", "space_group": "P-1", "property": "relaxed structure and formation energy", "method": {"name": "r²SCAN", "program": "dft", "known_error": "On oxides and halides in our tests, it missed measured formation enthalpies by 0.07 eV per atom and volumes by 1% on average. Its competing phases and elements may have used one too. Put on one zero, their energies agreed within 0.13 meV per atom in nine of ten, but about one magnetic run in fifty ended in another state."}, "notes": ["The hull is built from a list of measured and predicted phases of these elements, in the same method. Most of those were relaxed by a learned potential and then loosely by DFT, which in a few left the potential's cell as it was.", "In our tests the cohesive energies of 22 transition metals missed by 0.4 eV per atom on average, and a compound carries its elements' errors in proportion.", "A label such as P1 counts that element's sites, in the structure's order.", "Our list of phases has no other structure of this formula, so none was compared.", "The relaxed crystal is itself among the listed phases, one from the Materials Project.", "Its gap is called direct or indirect in the zone of the magnetic cell, which is twice as large as the crystal's primitive cell and folds its bands.", "r²SCAN can choose the wrong magnetic order, or give one to a crystal that really has none."], "caution": "Some of these results are doubtful; see the notes after them.", "values": {"formation_energy_eV_per_atom": -2.651, "energy_above_hull_meV_per_atom": 23, "cohesive_energy_eV_per_atom": 5.52, "band_gap_eV": 1.94, "gap_is_direct": true, "least_direct_gap_eV": 1.94, "density_g_per_cm3": 3.9, "volume_Å3_per_atom": 12.5, "magnetic_order": "antiferromagnetic", "kind_of_order_is_decided_in_this_method": true, "net_moment_μB_per_formula_unit": 0.0, "dimensions_of_bonding": 3, "is_polar": false, "nearest_neighbours_Å": {"P–O": 1.51, "Cu–O": 1.92, "Ca–O": 2.27, "Sr–O": 2.5}, "neighbours": {"Sr": "8 O at 2.50 to 2.84 Å [1 more O at 3.33 Å]", "Ca": "6 O at 2.27 to 2.38 Å [1 more O at 3.20 Å]", "Cu": "6 O (4 at 1.92 to 2.01 and 2 at 2.54 to 2.67 Å)", "P1 and P2": "4 O at 1.51 to 1.58 Å", "O1": "1 P at 1.56 Å, 1 Cu at 1.92 Å (P–O–Cu 136°) and 1 Ca at 2.37 Å", "O2": "1 P at 1.53 Å, 1 Ca at 2.29 Å and 1 Sr at 2.64 Å", "O3": "1 P at 1.56 Å, 2 Cu at 1.96 and 2.67 Å and 1 Sr at 2.73 Å", "O4": "1 P at 1.54 Å, 1 Cu at 1.95 Å (P–O–Cu 127°) and 1 Sr at 2.61 Å", "O5": "1 P at 1.51 Å and 2 Sr at 2.50 and 2.61 Å", "O6": "1 P at 1.55 Å, 1 Ca at 2.38 Å and 2 Sr at 2.63 and 2.84 Å", "O7": "1 P at 1.58 Å, 1 Cu at 2.01 Å (P–O–Cu 104°), 1 Ca at 2.34 Å and 1 Sr at 2.77 Å", "O8": "1 P at 1.54 Å, 2 Ca at 2.27 and 2.36 Å and 1 Cu at 2.54 Å"}, "shortest_distances_of_other_pairs_Å": {"Cu–P": 2.84, "Cu–Cu": 3.08, "Ca–Cu": 3.33, "Sr–Cu": 3.49, "Ca–Ca": 3.54, "Sr–Ca": 3.63}, "lowest_mixture_of_other_formulas": [{"formula": "Sr2Cu(PO4)2", "space_group": "C2/m", "share_of_atoms": 0.5, "formation_energy_eV_per_atom": -2.686, "structure_is_from": "the Materials Project"}, {"formula": "Ca3Cu3(PO4)4", "space_group": "P2_1/c", "share_of_atoms": 0.333, "formation_energy_eV_per_atom": -2.422, "structure_is_from": "the Materials Project"}, {"formula": "Ca3(PO4)2", "space_group": "R3", "share_of_atoms": 0.167, "formation_energy_eV_per_atom": -3.138, "structure_is_from": "the Materials Project"}], "energy_above_that_mixture_meV_per_atom": 23}, "structure": {"cell": {"a": 5.838, "b": 6.773, "c": 9.135, "alpha": 108.15, "beta": 103.42, "gamma": 98.05}, "sites": [["Sr", "2i", 0.2081, 0.193, 0.4263], ["Ca", "2i", 0.5209, 0.4195, 0.1681], ["Cu", "2i", 0.1482, 0.8427, 0.0405], ["P", "2i", 0.121, 0.585, 0.27], ["P", "2i", 0.3497, 0.0314, 0.7932], ["O", "2i", 0.0988, 0.4023, 0.1089], ["O", "2i", 0.0906, 0.4563, 0.6632], ["O", "2i", 0.1554, 0.9272, 0.8547], ["O", "2i", 0.1332, 0.7964, 0.2387], ["O", "2i", 0.2367, 0.9954, 0.6175], ["O", "2i", 0.3632, 0.5816, 0.3819], ["O", "2i", 0.4328, 0.082, 0.1865], ["O", "2i", 0.4538, 0.2689, 0.8979]], "relaxed_in": "r²SCAN", "before_relaxation": {"source": "a calculated one from the Materials Project", "space_group": "P-1", "cell": {"a": 5.926, "b": 6.915, "c": 9.328, "alpha": 108.66, "beta": 102.56, "gamma": 99.82}, "sites": [["Sr", "2i", 0.225, 0.1873, 0.4347], ["Ca", "2i", 0.4934, 0.4161, 0.1608], ["Cu", "2i", 0.16, 0.8443, 0.046], ["P", "2i", 0.1041, 0.5801, 0.2676], ["P", "2i", 0.3408, 0.031, 0.7964], ["O", "2i", 0.0807, 0.4066, 0.1036], ["O", "2i", 0.1184, 0.4545, 0.6746], ["O", "2i", 0.1461, 0.94, 0.8637], ["O", "2i", 0.1501, 0.7979, 0.2483], ["O", "2i", 0.2238, 0.9914, 0.6226], ["O", "2i", 0.3335, 0.5622, 0.3787], ["O", "2i", 0.4504, 0.0855, 0.1898], ["O", "2i", 0.458, 0.2692, 0.8977]]}}, "notes_on_the_results": {"notes": ["DFT reaches this structure both by itself and after a learned potential has taken the relaxation's first steps. No distortion of lower symmetry was looked for, except any that an order of spins or orbitals brings, so the crystal may be unstable against one.", "Through its 8 O, Sr shares a face with 1 Cu, edges with 2 Sr, 2 Ca and 1 P, and corners with 1 Cu and 6 P. Through its 6 O, Ca shares edges with 2 Sr, 1 Ca and 1 P, and corners with 4 Cu and 4 P. Through its 6 O, Cu shares a face with 1 Sr, edges with 1 Cu and 1 P, and corners with 1 Sr, 4 Ca and 4 P. Through its 4 O, P1 shares an edge with 1 Ca, and corners with 4 Sr, 1 Ca and 2 Cu. Through its 4 O, P2 shares edges with 1 Sr and 1 Cu, and corners with 2 Sr, 3 Ca and 2 Cu.", "The formation energy is relative to fcc Sr (ferromagnetic in r²SCAN, unlike the real metal; the moments lower that metal by about 8 meV per Sr atom), fcc Ca, fcc Cu, black P (measured enthalpies usually start from red P or else from white P, which lies higher) and O₂ molecules.", "Without a U, the gap in r²SCAN of a compound with moments on an open d shell can be several times too narrow."]}, "run_times": {"relaxation_and_ground_state": ["The learned potential PET-MAD, first guess at the structure, which DFT may not use (26 atoms): 17 s on 4 vCPUs (Intel Xeon).", "r²SCAN single point, 4 runs (26 atoms, spin-polarised): from 25 s (36 k-points) to 2.6 min (140 k-points) on 4 vCPUs, summing to 5.8 min.", "r²SCAN single point, 22 runs: from 6 s (26 atoms, 36 k-points, light settings) to 40 s (52 atoms, 72 k-points, spin-polarised) on 16 vCPUs (AMD EPYC), summing to 6.6 min.", "r²SCAN relaxation, 2 runs (26 atoms, spin-polarised): 22 s (24 k-points, 6 steps) and 35 s (36 k-points, 7 steps) on 16 vCPUs.", "r²SCAN single point with band energies (52 atoms, 72 k-points, bands at 52 k-points, spin-polarised): 87 s on 16 vCPUs (AMD EPYC).", "r²SCAN single point with band energies (52 atoms, 72 k-points, bands at 25 k-points, spin-polarised): 5 s on one H100 GPU.", "Together these used 2.8 vCPU-hours and 5 s of an H100."]}}